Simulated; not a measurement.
{"formula": "Cu2HfTe2Se", "space_group": "C2/m", "property": "Bader charges", "method": {"name": "r²SCAN, with Bader's analysis of the density", "program": "our DFT code", "known_error": "In our tests on over 100 crystals, our DFT code's and VASP's mean charges of an element differed by 0.01 e in the median, and by about 0.3 e at most, in perchlorates, where our DFT code's match a calculation with all the electrons."}, "notes": ["Sites are numbered by element in the order of the structure's list, and are given only where an element's atoms differ by 0.05 e or more.", "A Bader charge is not an oxidation state: in a salt it's usually smaller, and in an alloy it also counts how the atoms share the space.", "Our own script averages the atoms' charges, and gives any maximum of the density on a bond between two like atoms of a non-metal or metalloid to those atoms.", "The values leave out spin–orbit coupling.", "The remaining notes are on the crystal's structure and ground state.", "The ground state's two gaps alone don't show whether spin–orbit coupling has inverted the bands.", "r²SCAN puts Cu's and Ag's filled d levels too high, so such a compound's gap is typically 0.6 to 1.1 eV too narrow, and can close."], "values": {"mean_charges_e": {"Cu": 0.18, "Hf": 1.85, "Te": -0.6, "Se": -1.01}, "charges_of_unlike_sites_e": {"Cu1": 0.1, "Cu2": 0.26, "Te1": -0.7, "Te2": -0.5}, "mean_basin_volumes_Å3": {"Cu": 14.9, "Hf": 14.3, "Te": 34.1, "Se": 27.1}}, "structure": {"cell": {"a": 19.804, "b": 3.991, "c": 7.117, "beta": 97.13}, "sites": [["Cu", "4i", 0.0476, 0, 0.1499], ["Cu", "4i", 0.2877, 0, 0.5531], ["Hf", "4i", 0.3452, 0, 0.941], ["Te", "4i", 0.086, 0, 0.8214], ["Te", "4i", 0.4169, 0, 0.6324], ["Se", "4i", 0.2466, 0, 0.2162]], "relaxed_in": "r²SCAN", "starting_structure": "a calculated one from the Open Quantum Materials Database"}, "ground_state": {"method": "r²SCAN", "program": "our DFT code", "energy_above_hull_meV_per_atom": 66, "magnetic_order": "none"}, "run_times": {"this_property": ["Our DFT code, r²SCAN single point with Bader charges (12 atoms, 144 k-points): 2.2 min on 4 vCPUs (Intel Xeon)."]}}